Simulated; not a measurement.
{"formula": "LiBa3US6", "space_group": "R-3c", "property": "refractive index and optical absorption", "method": {"name": "r²SCAN+rVV10 by independent particles, moved to HSE06's gap, without excitons, local fields, phonons or spin–orbit coupling", "program": "dft", "known_error": "We have no test on magnets, and in our tests on 54 other crystals with direct gaps over 1.2 eV, it missed the refractive index measured below the gap by 3% on average."}, "notes": ["In a magnet one shift for all transitions is crude, and those within an ion's own shell, which colour many such crystals, are missing. With uranium, spin–orbit coupling could lower the edge by anything from almost nothing to about 1.2 eV, and no value from this spectrum is corrected for that. If p, d or f levels of uranium form a band edge, spin–orbit coupling mixes them, which can brighten a weak or forbidden transition, though not one that parity forbids. r²SCAN+rVV10 misplaces the f levels of uranium, so the transitions from or to them are unreliable.", "Spin–orbit coupling, which is left out, splits a partly filled f shell, and may change the gap and this spectrum markedly.", "The onsets share the error of HSE06's gap. We have no test on such magnets, and in our tests on four magnetic dioxides of actinides HSE06 missed the measured gap by 0.3 eV on average.", "Coordinates of k are in the reciprocal axes of the conventional cell.", "The remaining notes are on the crystal's structure and ground state.", "A partly filled 5f shell has several states in r²SCAN, and a calculation can end in one that is up to 0.1 eV per atom above the lowest, with another gap and another ranking of the magnetic orders.", "The ground state's moments on uranium are the spins alone, without the orbital moments that spin–orbit coupling brings. The real moments on uranium, and their order, may be quite different, or they may vanish.", "r²SCAN puts the filled 5f levels of uranium too high and the empty ones too low, so the real gap may be much wider than r²SCAN's.", "With spin–orbit coupling a gap in r²SCAN+rVV10 is usually too narrow, so it needn't be nearer the real one than the gap without.", "r²SCAN+rVV10 can choose the wrong magnetic order, or give one to a crystal that really has none."], "structure": {"cell": {"a": 12.207, "c": 13.884}, "sites": [["Li", "6a", 0, 0, 0.25], ["Ba", "18e", 0.3741, 0, 0.25], ["U", "6b", 0, 0, 0], ["S", "36f", 0.0261, 0.1835, 0.3884]], "relaxed_in": "r²SCAN+rVV10", "starting_structure": "a guess, made by putting other elements into another crystal's structure, and relaxing or resizing it with learned potentials"}, "values": {"refractive_index_at_long_wavelengths": 2.25, "electronic_permittivity": 5.07, "refractive_index_at_589_nm": 2.37, "refractive_index_at_589_nm_by_polarisation": {"across c": 2.37, "along c": 2.36}, "birefringence_at_long_wavelengths": 0.011, "birefringence_at_589_nm": 0.009, "abbe_number": null, "onset_of_direct_absorption_at_1_per_μm_eV": 3.18, "onset_above_band_gap_eV": 0.48, "onset_of_direct_absorption_at_10_per_μm_eV": 3.47, "direct_absorption_at_589_nm_per_μm": 0, "efficiency_of_an_ideal_solar_cell_0.5_μm_thick_by_direct_absorption_percent": 2.7}, "ground_state": {"method": "r²SCAN+rVV10", "program": "dft", "energy_above_hull_meV_per_atom": 0, "magnetic_order": "antiferromagnetic"}, "notes_on_the_results": {"notes": ["Every transition is moved up by 1.21 eV, which makes the least direct gap 2.70 eV, as in HSE06. That is also its band gap.", "The transition across r²SCAN+rVV10's least direct gap, at the zone-boundary point k = (0.5, 0.5, 0), is forbidden or nearly so: its Kane energy 2|p|²/m is under 0.01 eV. The first transition at that point whose mean Kane energy is 1 eV or more lies 2.39 eV higher.", "Direct absorption that is under 1 per μm, but can still matter in a thick piece, begins at the least direct gap of 2.70 eV.", "The polarisations' onsets lie close together: their spread, from where one reaches 1 per μm to where all do, is 0.08 eV.", "Up to 10 eV, the mean ε₂, smoothed by 0.1 eV, has peaks of 4.0 at 4.0 eV and 6.5 at 8.8 eV.", "The mean index rises by 0.1059 from 656 to 486 nm, for an Abbe number of 12.9, which doesn't count, since the crystal absorbs at or near those wavelengths.", "Sunlight (AM1.5G) offers 4.0 mA/cm² above the band gap of 2.70 eV, of which a film 500 nm thick on a mirror, with no reflection at its front, absorbs 1.2. With only the radiative loss of a perfect absorber with that gap, a film's efficiency would be 2.7%."]}, "run_times": {"this_property": ["HSE06 single point with band energies (22 atoms, 3×3×3 k-mesh, bands at 3 k-points, spin-polarised): 12 min on 16 vCPUs (Intel Xeon).", "HSE06 single point with band energies (22 atoms, 3×3×3 k-mesh, bands at 3 k-points, spin-polarised): 3.1 min on 32 vCPUs (AMD EPYC).", "PBEsol+U single point, 2 runs (22 atoms, 2×2×2 k-mesh, spin-polarised): 28 to 36 s each on 4 vCPUs (Intel Xeon).", "PBEsol+U search for the lowest filling of the orbitals (22 atoms, 2×2×2 k-mesh, spin-polarised, light settings): 28 s on 4 vCPUs (Intel Xeon).", "r²SCAN+rVV10 single point with independent-particle optics, 2 runs (22 atoms, 80 k-points, spin-polarised): 96 s (1 k-point for the optics, 88 empty bands) and 29 min (161 empty bands, k·p interpolation between the k-points) on 16 vCPUs (Intel Xeon).", "Together these used 13 vCPU-hours."]}}